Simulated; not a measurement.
{"formula": "Mn6ZnP4", "space_group": "P-6m2", "property": "plasma frequency and Fermi velocity", "method": {"name": "r²SCAN", "program": "The DFT code and BoltzTraP2 26.3.1", "known_error": "In our tests on 28 metals, its plasma frequencies missed the measured ones by 13% in the median and were mostly too high, most of all in the magnets Fe and FeSn, at 1.7 and 2.6 times the measured."}, "notes": ["BoltzTraP2 interpolated the bands from 1420 irreducible k-points. The sums over the Fermi surface are at 300 K, without spin–orbit coupling, averaged over magnetic domains. The plasma frequency is Drude's, unscreened. All electrons are taken to have one mean free path λ, which isn't calculated. Correlations that make electrons heavier are left out.", "These are the figures of the magnetic order that is given, and can change much with that order.", "The remaining notes are on the crystal's structure and ground state.", "r²SCAN can give a metal moments that are too large, or that the real one lacks, and can choose the wrong order.", "r²SCAN's large moments on Mn made several metals' volumes over 5% too large in our tests."], "caution": "The crystal's structure or ground state is in some doubt; see the notes after the results.", "structure": {"cell": {"a": 7.073, "c": 3.405}, "sites": [["Mn", "3j", 0.5395, 0.4605, 0], ["Mn", "3k", 0.1971, 0.8029, 0.5], ["Zn", "1a", 0, 0, 0], ["P", "1c", "1/3", "2/3", 0], ["P", "3k", 0.8223, 0.1777, 0.5]], "relaxed_in": "r²SCAN", "starting_structure": "a calculated one from the Alexandria database"}, "values": {"plasma_frequency_eV": 1.44, "rms_fermi_velocity_1e5_m_per_s": 1.47, "resistivity_times_mean_free_path_1e-16_ohm_m2": 37.6, "lowest_plasma_frequency_eV": 1.19, "highest_plasma_frequency_eV": 1.85, "resistivity_times_mean_free_path_along_best_axis_1e-16_ohm_m2": 24.0, "resistivity_times_mean_free_path_along_worst_axis_1e-16_ohm_m2": 52.3}, "ground_state": {"method": "r²SCAN", "program": "dft", "energy_above_hull_meV_per_atom": 63, "magnetic_order": "antiferromagnetic"}, "notes_on_the_results": {"notes": ["The plasma frequency is 1.19 eV in the ab plane and 1.85 along c, with a root mean square of 1.44. On their own k-mesh, these sums have 0.50 states per eV and atom at the Fermi level.", "The resistivity times λ is 52.3 × 10⁻¹⁶ Ω m² in the ab plane and 24.0 along c, with a harmonic mean of 37.6.", "The remaining notes are on the crystal's structure and ground state.", "A non-collinear magnetic order, of which none was calculated, is likely to be lower.", "In its magnetic order, a distortion strains the crystal by up to 0.3% and shifts atoms by up to 0.05 Å, which is averaged out in the structure that is given."]}, "run_times": {"this_property": ["r²SCAN single point with band energies, 11 runs (22 atoms, 300 k-points, spin-polarised): from 60 s (bands at 78 k-points) to 5.2 min (bands at 355 k-points) on 16 vCPUs, summing to 29 min.", "BoltzTraP2, band interpolation and Boltzmann transport, 4 runs (22 atoms): from 5 s (14 bands, 78 irreducible k-points) to 16 s (16 bands, 1,420 irreducible k-points) on 4 vCPUs (AMD EPYC), summing to 32 s.", "Together these used 7.7 vCPU-hours."]}}